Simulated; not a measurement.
{"formula": "V5MnRu6", "space_group": "Cmmm", "property": "electric field gradients and quadrupole couplings", "method": {"name": "r²SCAN", "program": "dft", "known_error": "In our tests on 74 crystals, none a known magnet or with a U, 83 quadrupole couplings lay typically 10% from the measured ones, but small ones can be far off, and in four salts with nearly degenerate d orbitals Fe's Mössbauer splittings were mostly 1.6 to 3 times too large."}, "notes": ["The gradients are for atoms at rest. Vzz is the tensor's principal value of largest size. A coupling is the size of eQVzz/h, for the isotope's tabulated quadrupole moment Q (Stone, IAEA, INDC(NDS)-0833, 2021). A site's number counts its element's sites in the structure's order.", "The gradients are those of the magnetic state, whose order, uneven filling of the orbitals or slight distortion can give a site a gradient or an asymmetry that the structure's symmetry forbids. Where it makes a site's atoms differ, the largest is given. An NQR line leaves out the hyperfine field of that order, which would split it.", "The remaining notes are on the crystal's structure and ground state.", "r²SCAN can give a metal moments that are too large, or that the real one lacks, and can choose the wrong order."], "caution": "Some of these results are doubtful; see the notes after them.", "structure": {"cell": {"a": 4.233, "b": 12.693, "c": 5.995}, "sites": [["V", "2a", 0, 0, 0], ["V", "4i", 0, 0.3324, 0], ["V", "4j", 0, 0.3378, 0.5], ["Mn", "2d", 0, 0, 0.5], ["Ru", "4l", 0, 0.5, 0.2465], ["Ru", "8n", 0, 0.1693, 0.2509]], "relaxed_in": "r²SCAN", "starting_structure": "a calculated one from the Alexandria database"}, "values": {"sites": {"V1": {"Vzz_1e21_V_per_m2": -1.22, "asymmetry": 0.99, "isotope": "51V", "quadrupole_coupling_size_MHz": 1.54, "highest_NQR_line_MHz": 0.294}, "V2": {"Vzz_1e21_V_per_m2": 0.12, "asymmetry": 0.25, "Vzz_axis": "along a", "isotope": "51V", "quadrupole_coupling_size_MHz": 0.145, "highest_NQR_line_MHz": 0.031}, "V3": {"Vzz_1e21_V_per_m2": -0.44, "asymmetry": 0.05, "Vzz_axis": "along c", "isotope": "51V", "quadrupole_coupling_size_MHz": 0.559, "highest_NQR_line_MHz": 0.12}, "Mn": {"Vzz_1e21_V_per_m2": 0.43, "asymmetry": 0.95, "isotope": "55Mn", "quadrupole_coupling_size_MHz": 3.46, "highest_NQR_line_MHz": 0.924}, "Ru1": {"Vzz_1e21_V_per_m2": 1.39, "asymmetry": 0.92, "isotope": "101Ru", "quadrupole_coupling_size_MHz": 15.5, "highest_NQR_line_MHz": 4.16}, "Ru2": {"Vzz_1e21_V_per_m2": -0.45, "asymmetry": 0.84, "isotope": "101Ru", "quadrupole_coupling_size_MHz": 5.01, "highest_NQR_line_MHz": 1.36}}}, "ground_state": {"method": "r²SCAN", "program": "dft", "energy_above_hull_meV_per_atom": 14, "magnetic_order": "ferromagnetic"}, "notes_on_the_results": {"notes": ["At V2, a coarser mesh of k-points changes the gradient by 20%.", "At V3, a coarser mesh of k-points changes the gradient by 5%.", "By Löwdin's projections, V1's d orbitals hold 3.80 electrons, and dxy + dx²−y² − (dxz + dyz)/2 − dz² is −0.06, with z along the axis of Vzz; V2's d orbitals hold 3.80 electrons, and dxy + dx²−y² − (dxz + dyz)/2 − dz² is −0.01, with z along the axis of Vzz; V3's d orbitals hold 3.80 electrons, and dxy + dx²−y² − (dxz + dyz)/2 − dz² is −0.02, with z along the axis of Vzz. These counts move charge from anions to cations, so they compare only between sites with like neighbours, and to about 0.03 electron. A positive imbalance makes Vzz more positive, but uneven p orbitals, which aren't counted, often outweigh it.", "At Mn, Ru1 and Ru2, a coarser mesh of k-points may change the gradient by up to a quarter, or by 0.04 × 10²¹ V/m² where it is small.", "Where the asymmetry is near 1, Vzz's sign and axis say little."]}, "run_times": {"this_property": ["r²SCAN single point with electric field gradients, 2 runs (12 atoms, spin-polarised): 39 s (540 k-points) and 78 s (1,152 k-points) on 16 vCPUs (AMD EPYC).", "r²SCAN single point (12 atoms, 540 k-points, spin-polarised): 46 s on 16 vCPUs (AMD EPYC).", "Together these used 43 vCPU-minutes."]}}